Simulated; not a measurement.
{"formula": "VPd2Cu2", "space_group": "C2/m", "property": "Bader charges", "method": {"name": "r²SCAN, with Bader's analysis of the density", "program": "our DFT code", "known_error": "In our tests on over 100 crystals, our DFT code's and VASP's mean charges of an element differed by 0.01 e in the median, and by about 0.3 e at most, in perchlorates, where our DFT code's match a calculation with all the electrons."}, "notes": ["A Bader charge is not an oxidation state: in a salt it's usually smaller, and in an alloy it also counts how the atoms share the space.", "Our own script averages the atoms' charges, and gives any maximum of the density on a bond between two like atoms of a non-metal or metalloid to those atoms.", "Electrons between the atoms, as in an electride, count as an atom's unless the density has a maximum there."], "caution": "The crystal's structure or ground state is in some doubt; see the notes after the results.", "values": {"mean_charges_e": {"V": 1.22, "Pd": -0.56, "Cu": -0.05}, "mean_basin_volumes_Å3": {"V": 10.0, "Pd": 16.3, "Cu": 12.0}}, "structure": {"cell": {"a": 8.404, "b": 3.694, "c": 5.919, "beta": 133.55}, "sites": [["V", "2a", 0, 0, 0], ["Pd", "4i", 0.4064, 0, 0.1991], ["Cu", "4i", 0.1989, 0, 0.5926]], "relaxed_in": "r²SCAN", "starting_structure": "a calculated one from the Alexandria database"}, "ground_state": {"method": "r²SCAN", "program": "our DFT code", "energy_above_hull_meV_per_atom": 41, "magnetic_order": "antiferromagnetic"}, "notes_on_the_results": {"notes": ["The remaining notes are on the crystal's structure and ground state.", "Only some starts reach its moments, and DFT often gives such a metal moments that the real one lacks, so this one's may not be real."]}, "run_times": {"this_property": ["Our DFT code, r²SCAN single point with Bader charges (20 atoms, 360 k-points, spin-polarised): 2.0 min on 16 vCPUs (AMD EPYC)."]}}